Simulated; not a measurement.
{"formula": "Ca3(SO4)3·2H2O", "space_group": "C2", "property": "orbital make-up of the electronic states", "method": {"name": "r²SCAN, with Löwdin's projections of the states", "program": "our DFT code", "known_error": "In our tests on 61 crystals, our DFT code and VASP agreed within 0.05 eV on a centre and 1 point on a share nine times in ten, but another choice of orbitals often changes a share by 10 to 60% of itself, and typically moves a centre by 0.1 eV, or by 0.3 for an early metal's d and 0.7 for a metal's p."}, "notes": ["Our DFT code projects the states on free atoms' orbitals, made orthogonal by Löwdin's method, and our own script averages over energy, so counts and shares are approximate.", "A shell's centre is the mean energy of the middle 80% of its filled states, over all its element's atoms, and its marks are the means around their 10% and 90% points. Its count includes its share of the bonds, so a formally empty shell has one too.", "What a shell has below the lowest energy that is counted, as in the 2s bands of N, O and F, is left out, so its count can be short.", "Energies are from the valence-band top, and states are counted down to −12 eV. A shell may have gaps between its marks, so its centre is a mean and needn't be a level. Weight in a distant band can pull a mark far out, and the centre too.", "The shares of the highest filled and the lowest empty state are means over any states that are degenerate with them. Those within 0.3 eV can differ, since a flatter band nearby can outweigh that state.", "The empty d shell of Ca is projected on for the shares, and not for the counts.", "The d shell of Ca is wide enough to take in part of the neighbours' states, so its weight in the filled states can be too high.", "The remaining notes are on the crystal's structure and ground state.", "The gap in r²SCAN is typically 20 to 30% too narrow, by our tests."], "caution": "Some of these results are doubtful; see the notes after them.", "values": {"filled_shells": {"H 1s": {"electrons_per_atom": 0.4, "centre_eV": -6.15, "lower_mark_eV": -7.0, "upper_mark_eV": -3.5}, "S 3p": {"electrons_per_atom": 1.2, "centre_eV": -5.94, "lower_mark_eV": -6.5, "upper_mark_eV": -4.2}, "O 2p": {"electrons_per_atom": 5.0, "centre_eV": -2.7, "lower_mark_eV": -6.5, "upper_mark_eV": -0.3}}, "shares_within_0.3_eV_of_the_valence_band_top_percent": {"O 2p": 98, "Ca 3d": 1, "the rest": 1}, "shares_within_0.3_eV_of_the_conduction_band_bottom_percent": {"H 1s": 10, "Ca 3d": 9, "O 2p": 4, "the rest": 77}, "shares_of_the_highest_filled_state_percent": {"O 2p": 99, "the rest": 1}, "shares_of_the_lowest_empty_state_percent": {"H 1s": 9, "Ca 3d": 6, "O 2p": 3, "the rest": 82}}, "structure": {"cell": {"a": 11.903, "b": 6.993, "c": 6.344, "beta": 90.98}, "sites": [["Ca", "2a", 0, 0, 0], ["Ca", "4c", 0.2181, 0.6662, 0.3273], ["H", "4c", 0.008, 0.3829, 0.324], ["H", "4c", 0.0127, 0.5591, 0.8133], ["S", "2b", 0, 0.011, 0.5], ["S", "4c", 0.2234, 0.6744, 0.826], ["O", "4c", 0.0465, 0.4873, 0.2567], ["O", "4c", 0.0642, 0.8922, 0.352], ["O", "4c", 0.0745, 0.1334, 0.6327], ["O", "4c", 0.1244, 0.7289, 0.9535], ["O", "4c", 0.1822, 0.1472, 0.0216], ["O", "4c", 0.2006, 0.4985, 0.7049], ["O", "4c", 0.2468, 0.8262, 0.6714]], "relaxed_in": "r²SCAN", "starting_structure": "a calculated one from the Open Quantum Materials Database"}, "ground_state": {"method": "r²SCAN", "program": "our DFT code", "energy_above_hull_meV_per_atom": 17, "magnetic_order": "none"}, "notes_on_the_results": {"notes": ["The rest of the states lies in shells that aren't named, such as most elements' outer s, or in no orbital, as between the atoms. At the conduction-band bottom it is so large that the named shells are a poor description. Most metals' empty p shells aren't projected on, so their neighbours' counts and shares take in part of that weight."]}, "run_times": {"this_property": ["Our DFT code, r²SCAN single point with density of states, 2 runs (24 atoms, 4×4×4 k-mesh, 9×9×9 k-mesh for the density of states): 75 to 78 s each on 16 vCPUs (Intel Xeon).", "Of these, the runs added for the analysis of the shells (methods run: r²SCAN) used 20 vCPU-minutes.", "Of these, the runs added for the analysis of the band edges (methods run: r²SCAN) used 21 vCPU-minutes.", "A calculation may also rest on runs that weren't added for it."]}}